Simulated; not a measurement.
{"formula": "Cu2HfTe2S", "space_group": "C2/m", "property": "point defect", "of": {"defect": "N on S's site"}, "method": {"name": "HSE06 supercell at one k-point, with the atoms held where r²SCAN left them after a search in PBEsol, and corrected for its size", "program": "VASP 6.6.1, with our DFT code for the band gap and the permittivities, and pydefect 0.10.1 for the correction", "known_error": "Only two deep acceptors' levels were checked, which were 0.06 and 0.13 eV deeper than measured; those tests had no host whose gap r²SCAN closes."}, "notes": ["A shallow level's depth isn't the hybrid's own, since the model takes its mass and permittivity from the study in r²SCAN.", "The remaining notes are on the crystal's structure and ground state.", "r²SCAN puts Cu's and Ag's filled d levels too high, so such a compound's gap is typically 0.6 to 1.1 eV too narrow, and can close."], "caution": "Some of these results are doubtful; see the notes after them.", "structure": {"cell": {"a": 20.422, "b": 3.977, "c": 7.238, "beta": 103.85}, "sites": [["Cu", "4i", 0.0536, 0, 0.1445], ["Cu", "4i", 0.2872, 0, 0.5806], ["Hf", "4i", 0.3565, 0, 0.9692], ["Te", "4i", 0.0689, 0, 0.7899], ["Te", "4i", 0.2511, 0, 0.2164], ["S", "4i", 0.403, 0, 0.6972]], "relaxed_in": "r²SCAN", "starting_structure": "a calculated one from the Open Quantum Materials Database"}, "values": {"host_band_gap_eV": 0.4, "stable_charges": [0, -1], "transition_levels": [{"charges": "0/-1", "above_valence_band_eV": 0.02, "below_conduction_band_eV": 0.38, "kind": "shallow acceptor"}]}, "ground_state": {"method": "r²SCAN", "program": "our DFT code", "energy_above_hull_meV_per_atom": 53, "magnetic_order": "none"}, "notes_on_the_results": {"notes": ["Charges from +1 to −1 were calculated, in a supercell of 48 atoms whose images lie 10.8 Å apart. There, at one mean-value k-point, away from Γ, VASP relaxed ten defect structures with PBEsol, and then, with r²SCAN, the best at each charge that the defect held. A relaxation stops, often at its first step in the second functional, once it is predicted to gain under 4 meV more in the first or 8 meV in the second, and that gain is counted. One that runs out of steps may have up to 50 meV left. The size correction (after Kumagai and Oba) uses a static permittivity of 10 to 26 by axis, from our DFT code's perturbation theory with r²SCAN. That functional gives this crystal a direct gap of only 0.38 eV, so the permittivity is a rough one, from a coarse k-mesh that avoids the points of high symmetry.", "VASP then ran HSE06 on two of the defect's structures and on the perfect cell, with the atoms held. Those are the states that were stable in r²SCAN or might become so, and the hybrid hasn't tested any other charge. The valence-band top is the perfect cell's highest level, moved by r²SCAN's step from its k-point to the true top, and the gap of 0.4 eV is HSE06's by our DFT code. Spin–orbit coupling is left out, and may narrow that gap by up to a few tenths of an eV.", "As the Fermi level rises through the gap, the defect's charge goes from 0 to −1. (0/−1) is shallow: no deeper state of its hole was found, and a hydrogen-like model with a calculated band mass of 0.27 free-electron masses binds it by roughly 0.018 eV. No positive state was found to be stable in the gap.", "Counting from the valence-band top, the study from r²SCAN's energies, in the same gap, has (0/−1) shallow, about 0.018 eV from the valence-band top by a hydrogen-like model.", "At a charge of −1, it has 1 Hf at 1.91 Å and 3 Cu at 1.96 to 2.04 Å, where S had 3 Cu at 2.31 to 2.36 Å and 1 Hf at 2.38 Å, and lies 0.4 Å off the site.", "In HSE06 some of the charge is in a band at a charge of 0, so that state is left out.", "These further numbers aren't settled. A state at a charge of 0 isn't counted, since some of the charge is in a band. If it is counted, then by HSE06's own states, at 0 and −1, (0/−1) lies 0.24 eV inside the valence band. The energy of so spread a hole depends on the cell. At its one k-point, the perfect crystal's highest filled level lies 0.56 eV below the valence-band top, and the hole gains up to 0.11 eV by exchange with itself.", "With so narrow a gap in r²SCAN the bands are far from parabolic, so the band mass is rough, and so is a shallow level's depth. Only the nearest neighbours are listed, so longer bonds may be left out."]}, "run_times": {"this_property": ["Our DFT code, r²SCAN single point, 2 runs (12 atoms): 11 s (36 k-points) and 32 s (150 k-points) on 4 vCPUs (Intel Xeon).", "Our DFT code, r²SCAN single point with band energies, 2 runs (12 atoms, 96 k-points): 9 s (bands at 31 k-points) and 17 s (bands at 138 k-points) on 16 vCPUs (Intel Xeon).", "Our DFT code, r²SCAN single point with band energies, 4 runs (12 atoms): from 24 s (96 k-points, bands at 13 k-points) to 30 s (96 k-points, bands at 26 k-points) on 4 vCPUs (Intel Xeon), summing to 1.8 min.", "Our DFT code, HSE06 single point with band energies, 3 runs (12 atoms, 80 k-points): from 5.5 min (bands at 2 k-points) to 8.9 min (bands at 10 k-points) on 16 vCPUs (Intel Xeon), summing to 21 min.", "Our DFT code, HSE06 single point (12 atoms, 80 k-points): 3.6 min on 16 vCPUs (Intel Xeon).", "Our DFT code, r²SCAN DFPT permittivity and Born charges with their ground state (12 atoms, 36 k-points): 6.4 min on 16 vCPUs (Intel Xeon).", "Our DFT code, r²SCAN DFPT Γ-point phonons with their ground state (12 atoms, 36 k-points): 25 min on 16 vCPUs (Intel Xeon).", "pydefect, finite-size charge corrections, 10 runs: 2 to 3 s each on 4 vCPUs (AMD EPYC), summing to 28 s.", "Its runs, timed or not, include those on the perfect crystal, and the semilocal search for the defect's structures."]}}